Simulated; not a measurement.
{"formula": "CaCuScSe3", "space_group": "P2_1/m", "property": "dielectric response", "method": {"name": "r²SCAN perturbation theory, at 0 K", "program": "dft", "known_error": "In our tests against measurements, in r²SCAN, electronic permittivities over 5, in transition metals' compounds, were typically 16% too high (12 crystals), and static ones under 20 in those compounds were 13% off (10, mostly measured at room temperature)."}, "notes": ["In our tests on crystals that have gaps under 1.5 eV and no Pb or Bi, the electronic permittivity was up to 40% off.", "Our six compounds of Cu had electronic permittivities 15 to 38% too high.", "The indices and the reflectance, at normal incidence, hold well below the gap and above the vibrations, and the polarisability is by Clausius and Mossotti's relation. A single permittivity is a mean over directions, and the single index and the reflectance follow from the mean electronic permittivity. The principal indices are listed lowest first, and the birefringence is their spread.", "Tensors have x along a and y in the plane of a and b, and a Born tensor is that of the atom at its site's listed position, with a row for each direction of the field. An element's sites are numbered in the structure's order.", "The listed frequencies are harmonic, at Γ and transverse, with each degenerate set given once. Stability away from Γ wasn't calculated.", "The remaining notes are on the crystal's structure and ground state.", "r²SCAN puts Cu's and Ag's filled d levels too high, so such a compound's gap is typically 0.6 to 1.1 eV too narrow, and can close."], "caution": "Some of these results are doubtful; see the notes after them.", "values": {"static_permittivity": 17.4, "electronic_permittivity": 7.73, "ionic_permittivity": 9.71, "refractive_index": 2.78, "principal_refractive_indices": [2.575, 2.852, 2.902], "birefringence": 0.327, "reflectance_below_the_gap": 0.222, "electronic_polarisability_Å3_per_formula_unit": 21.9, "static_permittivity_tensor": [[15.2, 0, 2.3], [0, 18.0, 0], [2.3, 0, 19.1]], "electronic_permittivity_tensor": [[7.12, 0, 0.8], [0, 8.13, 0], [0.8, 0, 7.93]], "born_charges_e": [{"site": "Ca", "mean": 2.88, "tensor": [[3.05, 0, -0.6], [0, 2.67, 0], [-0.51, 0, 2.91]]}, {"site": "Cu", "mean": 0.47, "tensor": [[0.5, 0, -0.06], [0, 0.61, 0], [0.15, 0, 0.29]]}, {"site": "Sc", "mean": 3.75, "tensor": [[2.9, 0, 1.34], [0, 4.49, 0], [0.99, 0, 3.85]]}, {"site": "Se1", "mean": -2.36, "tensor": [[-2.34, 0, -0.11], [0, -2.84, 0], [-0.16, 0, -1.88]]}, {"site": "Se2", "mean": -2.63, "tensor": [[-2.74, 0, -0.25], [0, -3.0, 0], [-0.26, 0, -2.16]]}, {"site": "Se3", "mean": -2.11, "tensor": [[-1.38, 0, -0.32], [0, -1.93, 0], [-0.22, 0, -3.01]]}], "infrared_active_frequencies_cm-1": [61, 66, 98, 123, 134, 136, 150, 157, 163, 172, 177, 187, 194, 212, 273], "permittivity_that_each_adds": [0.22, 0.04, 0.15, 1.31, 0.12, 0.0, 0.04, 0.76, 1.08, 1.14, 0.31, 3.1, 0.31, 1.02, 0.13], "other_optical_frequencies_cm-1": [69, 79, 86, 87, 110, 122, 131, 136, 151, 157, 165, 176, 176, 183, 186, 196, 228, 267], "highest_polar_longitudinal_frequency_cm-1": 289}, "structure": {"cell": {"a": 7.959, "b": 3.889, "c": 8.827, "beta": 103.99}, "sites": [["Ca", "2e", 0.1953, 0.25, 0.2491], ["Cu", "2e", 0.0807, 0.25, 0.5837], ["Sc", "2e", 0.6757, 0.25, 0.1671], ["Se", "2e", 0.0969, 0.25, 0.8627], ["Se", "2e", 0.5664, 0.25, 0.8448], ["Se", "2e", 0.7554, 0.25, 0.4798]], "relaxed_in": "r²SCAN", "starting_structure": "a calculated one from the Alexandria database"}, "ground_state": {"method": "r²SCAN", "program": "dft", "energy_above_hull_meV_per_atom": 0, "magnetic_order": "none"}, "notes_on_the_results": {"notes": ["The k-mesh may be coarse for the vibrations. It wasn't refined further, since a small error in their forces would change the static permittivity by under 4%.", "The least direct gap is only 0.63 eV in r²SCAN, whose gaps are usually too narrow, so the electronic permittivity and the figures that grow with it may be too large. In our tests r²SCAN's ε∞ was 7% above measurement in GaAs, but 29% in Cu₂O, whose band edge has d states.", "Of the 9.71 that the ions add to the mean permittivity, 3.10 comes from the vibration at 187 cm⁻¹ (kinetic energy 53% Sc, 31% Se and 16% Ca), 1.31 from that at 123 cm⁻¹ (65% Ca and 33% Se) and 1.14 from that at 172 cm⁻¹ (54% Ca and 42% Se). The lowest vibration that adds 0.1 or more is at 61 cm⁻¹ (52% Se and 33% Cu), and adds 0.22. The polar vibrations' mean frequency, weighted by what each adds and taken over inverse squares, is 152 cm⁻¹.", "The lowest optical vibration's kinetic energy is 52% Se and 33% Cu, and the highest one's 78% Sc and 12% Se.", "The structure's symmetry forbids piezoelectricity."]}, "run_times": {"this_property": ["r²SCAN DFPT Γ-point phonons, permittivity and Born charges with their ground state (12 atoms, 150 k-points, 520-point k-mesh for the density and further k-points of its own for the field's response): 8.4 min on 16 vCPUs (Intel Xeon)."]}}